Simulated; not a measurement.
{"formula": "BaAgBi", "space_group": "P6_3/mmc", "property": "plasma frequency and Fermi velocity", "method": {"name": "r²SCAN+rVV10", "program": "The DFT code and BoltzTraP2 26.3.1", "known_error": "In our tests on 28 metals, its plasma frequencies missed the measured ones by 13% in the median and were mostly too high, most of all in the magnets Fe and FeSn, at 1.7 and 2.6 times the measured."}, "caution": "Some of these results are doubtful; see the notes after them.", "structure": {"cell": {"a": 4.956, "c": 9.223}, "sites": [["Ba", "2a", 0, 0, 0], ["Ag", "2c", "1/3", "2/3", 0.25], ["Bi", "2d", "1/3", "2/3", 0.75]], "relaxed_in": "r²SCAN+rVV10", "starting_structure": "a measured one from the Crystallography Open Database"}, "values": {"plasma_frequency_eV": null, "rms_fermi_velocity_1e5_m_per_s": null, "resistivity_times_mean_free_path_1e-16_ohm_m2": null}, "ground_state": {"method": "r²SCAN+rVV10", "program": "dft", "energy_above_hull_meV_per_atom": 0, "magnetic_order": "none"}, "notes_on_the_results": {"notes": ["BoltzTraP2 interpolated the bands from 1463 irreducible k-points. The sums over the Fermi surface are at 300 K, without spin–orbit coupling. The plasma frequency is Drude's, unscreened. All electrons are taken to have one mean free path λ, which isn't calculated. Correlations that make electrons heavier are left out. The figures below failed a check, so they are only a guide, and aren't given as values.", "The plasma frequency is 0.28 eV in the ab plane and 0.09 along c, with a root mean square of 0.24. The root-mean-square velocity is 5.64 × 10⁵ m/s.", "The resistivity times λ is 4500 × 10⁻¹⁶ Ω m² in the ab plane and 23000 along c, with a harmonic mean of 6200. A product of over 999 isn't given as a value, since it is only rough, and the k-mesh's noise can make it far too low.", "With under 0.02 states per eV and atom at the Fermi level the sums are unsure, since the k-meshes may miss or misjudge such small pockets of carriers.", "These figures aren't quite converged: between the two densest k-meshes that were used, the lowest, the middle and the highest plasma frequency differ by 0.00, 0.02 and 0.02 eV, and their root mean square by 5%.", "A plasma frequency under 0.2 eV may be mostly the k-mesh's noise.", "The remaining notes are on the crystal's structure and ground state.", "The ground state's bands, in r²SCAN+rVV10, touch or overlap only slightly, and that functional can close a real gap."]}, "run_times": {"this_property": ["r²SCAN+rVV10 single point with band energies, 2 runs (6 atoms, 320 k-points): 8 s (bands at 42 k-points) and 9 s (bands at 84 k-points) on 4 vCPUs (AMD EPYC).", "r²SCAN+rVV10 single point with band energies, 7 runs (6 atoms, 320 k-points): from 6 s (bands at 240 k-points) to 55 s (bands at 1,463 k-points) on 16 vCPUs (AMD EPYC), summing to 2.5 min.", "BoltzTraP2, band interpolation and Boltzmann transport, 5 runs (6 atoms, 4 bands): from 2 s (42 irreducible k-points) to 17 s (1,463 irreducible k-points) on 4 vCPUs (Intel Xeon), summing to 31 s.", "Together these used 42 vCPU-minutes."]}}